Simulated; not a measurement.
{"series": "A radical breaks one of a surface atom's bonds (the etchant: H; the surface: 4H-SiC(0001), with one H on each top Si atom; the site: 1; the atom's end groups at first: H; the atom that the radical attacks: the reacting one; the kind of bond: one to the solid; the earlier steps' gas: H₂)", "what_changes": "the number of earlier steps on that atom", "about": "These values are gathered from the members' own records, and the series may have further members that aren't given here. A pair of members is compared in the methods that have both. The methods disagree on it if two put it in opposite orders, each by more than any stated margin, and it's otherwise too close to tell if one is within that margin. Signs are counted likewise. A percentage is null where the mean size is within the margin. Agreement between methods doesn't show that they're right.", "quantities": [{"quantity": "the barrier from the lowest earlier minimum on the surface to the saddle, in eV", "methods_and_checks": [{"for": ["0, (*C)₃SiH, bond to *C (a back bond)", "2, (*C)SiH₃, bond to *C (a back bond)"], "about": "Plane-wave PAW DFT on slabs in VASP 6.6.1, with no zero-point terms. A learned potential proposed the structures, r²SCAN+rVV10 converged them, and any other method is a single point on those. For five abstractions of H from silanes and germane by H or Br atoms in the gas, whose measured activation energies are 0.03 to 0.22 eV, r²SCAN+rVV10 and HSE06-D3(BJ) gave no barrier, and CCSD(T) on r²SCAN+rVV10's paths was 67% too low, so all missed our mark. The highest step of one atom's removal didn't predict the measured activation energies of eight whole etches of Si and SiO₂, and missed our mark. Three of those, all by halogens or their atoms, had a stage for which no path to a stable product was found, and the other five were off by 0.8 eV on average (about 80%). These checks, and any counts of repeated searches, are from calculations in our DFT code, another code. The quickest 26 of 28 steps that were searched afresh in both codes had the same sort of outcome, though in one a search found only a part of the path. Their r²SCAN+rVV10 barriers and other energies differed by a mean 0.018 eV (under 2%), and by at most 0.05 eV but for two reaction energies (0.13 and 0.28 eV), whose searches probably found different products. The other 2 weren't compared. RPBE has no dispersion term, so can put a state that dispersion binds, as it does a large adsorbed molecule, far too high. The methods' agreement is therefore also counted without it. A value “on a cluster” is a hybrid's on the slab, corrected to the named method on a cluster that is cut from it, and so isn't independent of that hybrid's."}, {"for": ["1, (*C)₂SiH₂, bond to *C (a back bond)"], "about": "Plane-wave PAW DFT on slabs in VASP 6.6.1, with no zero-point terms. A learned potential proposed the structures, r²SCAN+rVV10 converged them, and any other method is a single point on those. For five abstractions of H from silanes and germane by H or Br atoms in the gas, whose measured activation energies are 0.03 to 0.22 eV, r²SCAN+rVV10 and HSE06-D3(BJ) gave no barrier, and CCSD(T) on r²SCAN+rVV10's paths was 67% too low, so all missed our mark. The highest step of one atom's removal didn't predict the measured activation energies of eight whole etches of Si and SiO₂, and missed our mark. Three of those, all by halogens or their atoms, had a stage for which no path to a stable product was found, and the other five were off by 0.8 eV on average (about 80%). These checks, and any counts of repeated searches, are from calculations in our DFT code, another code. The quickest 26 of 28 steps that were searched afresh in both codes had the same sort of outcome, though in one a search found only a part of the path. Their r²SCAN+rVV10 barriers and other energies differed by a mean 0.018 eV (under 2%), and by at most 0.05 eV but for two reaction energies (0.13 and 0.28 eV), whose searches probably found different products. The other 2 weren't compared. RPBE has no dispersion term, so can put a state that dispersion binds, as it does a large adsorbed molecule, far too high. The methods' agreement is therefore also counted without it."}], "members": [{"member": "0, (*C)₃SiH, bond to *C (a back bond)", "note": "Its own record lists a doubt.", "r²SCAN+rVV10": 0.52, "HSE06-D3(BJ)": 0.64, "rev-vdW-DF2": 0.38, "RPBE": 0.49, "ωB97M-V on a cluster": 0.73}, {"member": "1, (*C)₂SiH₂, bond to *C (a back bond)", "note": "Its own record lists a doubt. Earlier steps pressed their atoms into a tight place, and the value includes the relief of any strain there.", "r²SCAN+rVV10": 0.1, "HSE06-D3(BJ)": 0.28, "rev-vdW-DF2": 0.07, "RPBE": 0.16}, {"member": "2, (*C)SiH₃, bond to *C (a back bond)", "note": "Its own record lists a doubt. Earlier steps left its group in a pit, and the value includes the relief of any strain there. ", "r²SCAN+rVV10": 0.09, "HSE06-D3(BJ)": 0.24, "rev-vdW-DF2": -0.03, "RPBE": 0.01, "ωB97M-V on a cluster": 0.38}], "agreement": {"margin": 0.03, "all methods but RPBE and ωB97M-V on a cluster": {"on_each_member's_sign": {"agree": 2, "disagree": 0, "too_close_to_tell": 1}, "on_each_pair's_order": {"agree": 2, "disagree": 0, "too_close_to_tell": 1}}, "all methods": {"on_each_member's_sign": {"agree": 2, "disagree": 0, "too_close_to_tell": 1}, "on_each_pair's_order": {"agree": 2, "disagree": 0, "too_close_to_tell": 1}}, "HSE06-D3(BJ) against r²SCAN+rVV10": {"on_each_member's_sign": {"agree": 3, "disagree": 0}, "on_each_pair's_order": {"agree": 2, "disagree": 0, "too_close_to_tell": 1}, "mean_difference": 0.15, "mean_absolute_difference_as_percent_of_the_mean_size": 63.4, "mean_absolute_difference_in_changes_between_members_as_percent_of_their_mean_size": 14.0}, "rev-vdW-DF2 against r²SCAN+rVV10": {"on_each_member's_sign": {"agree": 2, "disagree": 0, "too_close_to_tell": 1}, "on_each_pair's_order": {"agree": 2, "disagree": 0, "too_close_to_tell": 1}, "mean_difference": -0.0967, "mean_absolute_difference_as_percent_of_the_mean_size": 40.8, "mean_absolute_difference_in_changes_between_members_as_percent_of_their_mean_size": 25.6}, "RPBE against r²SCAN+rVV10": {"on_each_member's_sign": {"agree": 2, "disagree": 0, "too_close_to_tell": 1}, "on_each_pair's_order": {"agree": 2, "disagree": 0, "too_close_to_tell": 1}, "mean_difference": -0.0167, "mean_absolute_difference_as_percent_of_the_mean_size": 23.9, "mean_absolute_difference_in_changes_between_members_as_percent_of_their_mean_size": 32.6}, "ωB97M-V on a cluster against r²SCAN+rVV10": {"on_each_member's_sign": {"agree": 2, "disagree": 0}, "on_each_pair's_order": {"agree": 1, "disagree": 0}, "mean_difference": 0.25, "mean_absolute_difference_as_percent_of_the_mean_size": 82.0, "mean_absolute_difference_in_changes_between_members_as_percent_of_their_mean_size": 18.6}}}, {"quantity": "the largest rise on the whole way from the reactants to the products, any desorption included, in eV", "methods_and_checks": [{"for": ["0, (*C)₃SiH, bond to *C (a back bond)", "2, (*C)SiH₃, bond to *C (a back bond)"], "about": "Plane-wave PAW DFT on slabs in VASP 6.6.1, with no zero-point terms. A learned potential proposed the structures, r²SCAN+rVV10 converged them, and any other method is a single point on those. For five abstractions of H from silanes and germane by H or Br atoms in the gas, whose measured activation energies are 0.03 to 0.22 eV, r²SCAN+rVV10 and HSE06-D3(BJ) gave no barrier, and CCSD(T) on r²SCAN+rVV10's paths was 67% too low, so all missed our mark. The highest step of one atom's removal didn't predict the measured activation energies of eight whole etches of Si and SiO₂, and missed our mark. Three of those, all by halogens or their atoms, had a stage for which no path to a stable product was found, and the other five were off by 0.8 eV on average (about 80%). These checks, and any counts of repeated searches, are from calculations in our DFT code, another code. The quickest 26 of 28 steps that were searched afresh in both codes had the same sort of outcome, though in one a search found only a part of the path. Their r²SCAN+rVV10 barriers and other energies differed by a mean 0.018 eV (under 2%), and by at most 0.05 eV but for two reaction energies (0.13 and 0.28 eV), whose searches probably found different products. The other 2 weren't compared. RPBE has no dispersion term, so can put a state that dispersion binds, as it does a large adsorbed molecule, far too high. The methods' agreement is therefore also counted without it. A value “on a cluster” is a hybrid's on the slab, corrected to the named method on a cluster that is cut from it, and so isn't independent of that hybrid's."}, {"for": ["1, (*C)₂SiH₂, bond to *C (a back bond)"], "about": "Plane-wave PAW DFT on slabs in VASP 6.6.1, with no zero-point terms. A learned potential proposed the structures, r²SCAN+rVV10 converged them, and any other method is a single point on those. For five abstractions of H from silanes and germane by H or Br atoms in the gas, whose measured activation energies are 0.03 to 0.22 eV, r²SCAN+rVV10 and HSE06-D3(BJ) gave no barrier, and CCSD(T) on r²SCAN+rVV10's paths was 67% too low, so all missed our mark. The highest step of one atom's removal didn't predict the measured activation energies of eight whole etches of Si and SiO₂, and missed our mark. Three of those, all by halogens or their atoms, had a stage for which no path to a stable product was found, and the other five were off by 0.8 eV on average (about 80%). These checks, and any counts of repeated searches, are from calculations in our DFT code, another code. The quickest 26 of 28 steps that were searched afresh in both codes had the same sort of outcome, though in one a search found only a part of the path. Their r²SCAN+rVV10 barriers and other energies differed by a mean 0.018 eV (under 2%), and by at most 0.05 eV but for two reaction energies (0.13 and 0.28 eV), whose searches probably found different products. The other 2 weren't compared. RPBE has no dispersion term, so can put a state that dispersion binds, as it does a large adsorbed molecule, far too high. The methods' agreement is therefore also counted without it."}], "members": [{"member": "0, (*C)₃SiH, bond to *C (a back bond)", "note": "Its own record lists a doubt.", "r²SCAN+rVV10": 0.52, "HSE06-D3(BJ)": 0.64, "rev-vdW-DF2": 0.42, "RPBE": 0.6, "ωB97M-V on a cluster": 0.79}, {"member": "1, (*C)₂SiH₂, bond to *C (a back bond)", "note": "Its own record lists a doubt. Earlier steps pressed their atoms into a tight place, and the value includes the relief of any strain there.", "r²SCAN+rVV10": 0.1, "HSE06-D3(BJ)": 0.28, "rev-vdW-DF2": 0.07, "RPBE": 0.25}, {"member": "2, (*C)SiH₃, bond to *C (a back bond)", "note": "Its own record lists a doubt. Earlier steps left its group in a pit, and the value includes the relief of any strain there.", "r²SCAN+rVV10": 0.26, "HSE06-D3(BJ)": 0.35, "rev-vdW-DF2": 0.28, "RPBE": 0.08, "ωB97M-V on a cluster": 0.42}], "agreement": {"margin": 0.03, "all methods but RPBE and ωB97M-V on a cluster": {"on_each_member's_sign": {"agree": 3, "disagree": 0}, "on_each_pair's_order": {"agree": 3, "disagree": 0}}, "all methods": {"on_each_member's_sign": {"agree": 3, "disagree": 0}, "on_each_pair's_order": {"agree": 2, "disagree": 1}}, "HSE06-D3(BJ) against r²SCAN+rVV10": {"on_each_member's_sign": {"agree": 3, "disagree": 0}, "on_each_pair's_order": {"agree": 3, "disagree": 0}, "mean_difference": 0.13, "mean_absolute_difference_as_percent_of_the_mean_size": 44.3, "mean_absolute_difference_in_changes_between_members_as_percent_of_their_mean_size": 21.4}, "rev-vdW-DF2 against r²SCAN+rVV10": {"on_each_member's_sign": {"agree": 3, "disagree": 0}, "on_each_pair's_order": {"agree": 3, "disagree": 0}, "mean_difference": -0.0367, "mean_absolute_difference_as_percent_of_the_mean_size": 17.0, "mean_absolute_difference_in_changes_between_members_as_percent_of_their_mean_size": 28.6}, "RPBE against r²SCAN+rVV10": {"on_each_member's_sign": {"agree": 3, "disagree": 0}, "on_each_pair's_order": {"agree": 2, "disagree": 1}, "mean_difference": 0.0167, "mean_absolute_difference_as_percent_of_the_mean_size": 46.6, "mean_absolute_difference_in_changes_between_members_as_percent_of_their_mean_size": 78.6}, "ωB97M-V on a cluster against r²SCAN+rVV10": {"on_each_member's_sign": {"agree": 2, "disagree": 0}, "on_each_pair's_order": {"agree": 1, "disagree": 0}, "mean_difference": 0.215, "mean_absolute_difference_as_percent_of_the_mean_size": 55.1, "mean_absolute_difference_in_changes_between_members_as_percent_of_their_mean_size": 42.3}}}, {"quantity": "the saddle's energy from the gas, in eV", "methods_and_checks": [{"for": ["0, (*C)₃SiH, bond to *C (a back bond)", "2, (*C)SiH₃, bond to *C (a back bond)"], "about": "Plane-wave PAW DFT on slabs in VASP 6.6.1, with no zero-point terms. A learned potential proposed the structures, r²SCAN+rVV10 converged them, and any other method is a single point on those. For five abstractions of H from silanes and germane by H or Br atoms in the gas, whose measured activation energies are 0.03 to 0.22 eV, r²SCAN+rVV10 and HSE06-D3(BJ) gave no barrier, and CCSD(T) on r²SCAN+rVV10's paths was 67% too low, so all missed our mark. The highest step of one atom's removal didn't predict the measured activation energies of eight whole etches of Si and SiO₂, and missed our mark. Three of those, all by halogens or their atoms, had a stage for which no path to a stable product was found, and the other five were off by 0.8 eV on average (about 80%). These checks, and any counts of repeated searches, are from calculations in our DFT code, another code. The quickest 26 of 28 steps that were searched afresh in both codes had the same sort of outcome, though in one a search found only a part of the path. Their r²SCAN+rVV10 barriers and other energies differed by a mean 0.018 eV (under 2%), and by at most 0.05 eV but for two reaction energies (0.13 and 0.28 eV), whose searches probably found different products. The other 2 weren't compared. RPBE has no dispersion term, so can put a state that dispersion binds, as it does a large adsorbed molecule, far too high. The methods' agreement is therefore also counted without it. A value “on a cluster” is a hybrid's on the slab, corrected to the named method on a cluster that is cut from it, and so isn't independent of that hybrid's."}, {"for": ["1, (*C)₂SiH₂, bond to *C (a back bond)"], "about": "Plane-wave PAW DFT on slabs in VASP 6.6.1, with no zero-point terms. A learned potential proposed the structures, r²SCAN+rVV10 converged them, and any other method is a single point on those. For five abstractions of H from silanes and germane by H or Br atoms in the gas, whose measured activation energies are 0.03 to 0.22 eV, r²SCAN+rVV10 and HSE06-D3(BJ) gave no barrier, and CCSD(T) on r²SCAN+rVV10's paths was 67% too low, so all missed our mark. The highest step of one atom's removal didn't predict the measured activation energies of eight whole etches of Si and SiO₂, and missed our mark. Three of those, all by halogens or their atoms, had a stage for which no path to a stable product was found, and the other five were off by 0.8 eV on average (about 80%). These checks, and any counts of repeated searches, are from calculations in our DFT code, another code. The quickest 26 of 28 steps that were searched afresh in both codes had the same sort of outcome, though in one a search found only a part of the path. Their r²SCAN+rVV10 barriers and other energies differed by a mean 0.018 eV (under 2%), and by at most 0.05 eV but for two reaction energies (0.13 and 0.28 eV), whose searches probably found different products. The other 2 weren't compared. RPBE has no dispersion term, so can put a state that dispersion binds, as it does a large adsorbed molecule, far too high. The methods' agreement is therefore also counted without it."}], "members": [{"member": "0, (*C)₃SiH, bond to *C (a back bond)", "note": "Its own record lists a doubt.", "r²SCAN+rVV10": 0.46, "HSE06-D3(BJ)": 0.63, "rev-vdW-DF2": 0.31, "RPBE": 0.57, "ωB97M-V on a cluster": 0.79}, {"member": "1, (*C)₂SiH₂, bond to *C (a back bond)", "note": "Its own record lists a doubt. Earlier steps pressed their atoms into a tight place, and the value includes the relief of any strain there.", "r²SCAN+rVV10": 0.02, "HSE06-D3(BJ)": 0.25, "rev-vdW-DF2": -0.01, "RPBE": 0.25}, {"member": "2, (*C)SiH₃, bond to *C (a back bond)", "note": "Its own record lists a doubt. Earlier steps left its group in a pit, and the value includes the relief of any strain there.", "r²SCAN+rVV10": 0.01, "HSE06-D3(BJ)": 0.22, "rev-vdW-DF2": -0.11, "RPBE": 0.08, "ωB97M-V on a cluster": 0.42}], "agreement": {"margin": 0.03, "all methods but RPBE and ωB97M-V on a cluster": {"on_each_member's_sign": {"agree": 1, "disagree": 1, "too_close_to_tell": 1}, "on_each_pair's_order": {"agree": 2, "disagree": 0, "too_close_to_tell": 1}}, "all methods": {"on_each_member's_sign": {"agree": 1, "disagree": 1, "too_close_to_tell": 1}, "on_each_pair's_order": {"agree": 2, "disagree": 0, "too_close_to_tell": 1}}, "HSE06-D3(BJ) against r²SCAN+rVV10": {"on_each_member's_sign": {"agree": 1, "disagree": 0, "too_close_to_tell": 2}, "on_each_pair's_order": {"agree": 2, "disagree": 0, "too_close_to_tell": 1}, "mean_difference": 0.203, "mean_absolute_difference_as_percent_of_the_mean_size": 124.5, "mean_absolute_difference_in_changes_between_members_as_percent_of_their_mean_size": 13.3}, "rev-vdW-DF2 against r²SCAN+rVV10": {"on_each_member's_sign": {"agree": 1, "disagree": 0, "too_close_to_tell": 2}, "on_each_pair's_order": {"agree": 2, "disagree": 0, "too_close_to_tell": 1}, "mean_difference": -0.1, "mean_absolute_difference_as_percent_of_the_mean_size": 61.2, "mean_absolute_difference_in_changes_between_members_as_percent_of_their_mean_size": 26.7}, "RPBE against r²SCAN+rVV10": {"on_each_member's_sign": {"agree": 1, "disagree": 0, "too_close_to_tell": 2}, "on_each_pair's_order": {"agree": 2, "disagree": 0, "too_close_to_tell": 1}, "mean_difference": 0.137, "mean_absolute_difference_as_percent_of_the_mean_size": 83.7, "mean_absolute_difference_in_changes_between_members_as_percent_of_their_mean_size": 35.6}, "ωB97M-V on a cluster against r²SCAN+rVV10": {"on_each_member's_sign": {"agree": 1, "disagree": 0, "too_close_to_tell": 1}, "on_each_pair's_order": {"agree": 1, "disagree": 0}, "mean_difference": 0.37, "mean_absolute_difference_as_percent_of_the_mean_size": 157.4, "mean_absolute_difference_in_changes_between_members_as_percent_of_their_mean_size": 17.8}}}, {"quantity": "the adsorption energy, in eV", "methods_and_checks": [{"for": ["0, (*C)₃SiH, bond to *C (a back bond)", "2, (*C)SiH₃, bond to *C (a back bond)"], "about": "Plane-wave PAW DFT on slabs in VASP 6.6.1, with no zero-point terms. A learned potential proposed the structures, r²SCAN+rVV10 converged them, and any other method is a single point on those. For five abstractions of H from silanes and germane by H or Br atoms in the gas, whose measured activation energies are 0.03 to 0.22 eV, r²SCAN+rVV10 and HSE06-D3(BJ) gave no barrier, and CCSD(T) on r²SCAN+rVV10's paths was 67% too low, so all missed our mark. The highest step of one atom's removal didn't predict the measured activation energies of eight whole etches of Si and SiO₂, and missed our mark. Three of those, all by halogens or their atoms, had a stage for which no path to a stable product was found, and the other five were off by 0.8 eV on average (about 80%). These checks, and any counts of repeated searches, are from calculations in our DFT code, another code. The quickest 26 of 28 steps that were searched afresh in both codes had the same sort of outcome, though in one a search found only a part of the path. Their r²SCAN+rVV10 barriers and other energies differed by a mean 0.018 eV (under 2%), and by at most 0.05 eV but for two reaction energies (0.13 and 0.28 eV), whose searches probably found different products. The other 2 weren't compared. RPBE has no dispersion term, so can put a state that dispersion binds, as it does a large adsorbed molecule, far too high. The methods' agreement is therefore also counted without it. A value “on a cluster” is a hybrid's on the slab, corrected to the named method on a cluster that is cut from it, and so isn't independent of that hybrid's."}, {"for": ["1, (*C)₂SiH₂, bond to *C (a back bond)"], "about": "Plane-wave PAW DFT on slabs in VASP 6.6.1, with no zero-point terms. A learned potential proposed the structures, r²SCAN+rVV10 converged them, and any other method is a single point on those. For five abstractions of H from silanes and germane by H or Br atoms in the gas, whose measured activation energies are 0.03 to 0.22 eV, r²SCAN+rVV10 and HSE06-D3(BJ) gave no barrier, and CCSD(T) on r²SCAN+rVV10's paths was 67% too low, so all missed our mark. The highest step of one atom's removal didn't predict the measured activation energies of eight whole etches of Si and SiO₂, and missed our mark. Three of those, all by halogens or their atoms, had a stage for which no path to a stable product was found, and the other five were off by 0.8 eV on average (about 80%). These checks, and any counts of repeated searches, are from calculations in our DFT code, another code. The quickest 26 of 28 steps that were searched afresh in both codes had the same sort of outcome, though in one a search found only a part of the path. Their r²SCAN+rVV10 barriers and other energies differed by a mean 0.018 eV (under 2%), and by at most 0.05 eV but for two reaction energies (0.13 and 0.28 eV), whose searches probably found different products. The other 2 weren't compared. RPBE has no dispersion term, so can put a state that dispersion binds, as it does a large adsorbed molecule, far too high. The methods' agreement is therefore also counted without it."}], "members": [{"member": "0, (*C)₃SiH, bond to *C (a back bond)", "note": "Its own record lists a doubt.", "r²SCAN+rVV10": -0.06, "HSE06-D3(BJ)": -0.01, "rev-vdW-DF2": -0.07, "RPBE": 0.08, "ωB97M-V on a cluster": 0.05}, {"member": "1, (*C)₂SiH₂, bond to *C (a back bond)", "note": "Its own record lists a doubt. Earlier steps pressed their atoms into a tight place, and the value includes the relief of any strain there.", "r²SCAN+rVV10": -0.08, "HSE06-D3(BJ)": -0.03, "rev-vdW-DF2": -0.08, "RPBE": 0.08}, {"member": "2, (*C)SiH₃, bond to *C (a back bond)", "note": "Its own record lists a doubt. Earlier steps left its group in a pit, and the value includes the relief of any strain there.", "r²SCAN+rVV10": -0.07, "HSE06-D3(BJ)": -0.02, "rev-vdW-DF2": -0.08, "RPBE": 0.06, "ωB97M-V on a cluster": 0.05}], "agreement": {"margin": 0.03, "all methods but RPBE and ωB97M-V on a cluster": {"on_each_member's_sign": {"agree": 0, "disagree": 0, "too_close_to_tell": 3}, "on_each_pair's_order": {"agree": 0, "disagree": 0, "too_close_to_tell": 3}}, "all methods": {"on_each_member's_sign": {"agree": 0, "disagree": 3}, "on_each_pair's_order": {"agree": 0, "disagree": 0, "too_close_to_tell": 3}}, "HSE06-D3(BJ) against r²SCAN+rVV10": {"on_each_member's_sign": {"agree": 0, "disagree": 0, "too_close_to_tell": 3}, "on_each_pair's_order": {"agree": 0, "disagree": 0, "too_close_to_tell": 3}, "mean_difference": 0.05, "mean_absolute_difference_as_percent_of_the_mean_size": 71.4, "mean_absolute_difference_in_changes_between_members_as_percent_of_their_mean_size": null}, "rev-vdW-DF2 against r²SCAN+rVV10": {"on_each_member's_sign": {"agree": 3, "disagree": 0}, "on_each_pair's_order": {"agree": 0, "disagree": 0, "too_close_to_tell": 3}, "mean_difference": -0.00667, "mean_absolute_difference_as_percent_of_the_mean_size": 9.5, "mean_absolute_difference_in_changes_between_members_as_percent_of_their_mean_size": null}, "RPBE against r²SCAN+rVV10": {"on_each_member's_sign": {"agree": 0, "disagree": 3}, "on_each_pair's_order": {"agree": 0, "disagree": 0, "too_close_to_tell": 3}, "mean_difference": 0.143, "mean_absolute_difference_as_percent_of_the_mean_size": 204.8, "mean_absolute_difference_in_changes_between_members_as_percent_of_their_mean_size": null}, "ωB97M-V on a cluster against r²SCAN+rVV10": {"on_each_member's_sign": {"agree": 0, "disagree": 2}, "on_each_pair's_order": {"agree": 0, "disagree": 0, "too_close_to_tell": 1}, "mean_difference": 0.115, "mean_absolute_difference_as_percent_of_the_mean_size": 176.9, "mean_absolute_difference_in_changes_between_members_as_percent_of_their_mean_size": null}}}, {"quantity": "the reaction energy, in eV", "methods_and_checks": [{"for": ["0, (*C)₃SiH, bond to *C (a back bond)", "2, (*C)SiH₃, bond to *C (a back bond)"], "about": "Plane-wave PAW DFT on slabs in VASP 6.6.1, with no zero-point terms. A learned potential proposed the structures, r²SCAN+rVV10 converged them, and any other method is a single point on those. For five abstractions of H from silanes and germane by H or Br atoms in the gas, whose measured activation energies are 0.03 to 0.22 eV, r²SCAN+rVV10 and HSE06-D3(BJ) gave no barrier, and CCSD(T) on r²SCAN+rVV10's paths was 67% too low, so all missed our mark. The highest step of one atom's removal didn't predict the measured activation energies of eight whole etches of Si and SiO₂, and missed our mark. Three of those, all by halogens or their atoms, had a stage for which no path to a stable product was found, and the other five were off by 0.8 eV on average (about 80%). These checks, and any counts of repeated searches, are from calculations in our DFT code, another code. The quickest 26 of 28 steps that were searched afresh in both codes had the same sort of outcome, though in one a search found only a part of the path. Their r²SCAN+rVV10 barriers and other energies differed by a mean 0.018 eV (under 2%), and by at most 0.05 eV but for two reaction energies (0.13 and 0.28 eV), whose searches probably found different products. The other 2 weren't compared. RPBE has no dispersion term, so can put a state that dispersion binds, as it does a large adsorbed molecule, far too high. The methods' agreement is therefore also counted without it. A value “on a cluster” is a hybrid's on the slab, corrected to the named method on a cluster that is cut from it, and so isn't independent of that hybrid's."}, {"for": ["1, (*C)₂SiH₂, bond to *C (a back bond)"], "about": "Plane-wave PAW DFT on slabs in VASP 6.6.1, with no zero-point terms. A learned potential proposed the structures, r²SCAN+rVV10 converged them, and any other method is a single point on those. For five abstractions of H from silanes and germane by H or Br atoms in the gas, whose measured activation energies are 0.03 to 0.22 eV, r²SCAN+rVV10 and HSE06-D3(BJ) gave no barrier, and CCSD(T) on r²SCAN+rVV10's paths was 67% too low, so all missed our mark. The highest step of one atom's removal didn't predict the measured activation energies of eight whole etches of Si and SiO₂, and missed our mark. Three of those, all by halogens or their atoms, had a stage for which no path to a stable product was found, and the other five were off by 0.8 eV on average (about 80%). These checks, and any counts of repeated searches, are from calculations in our DFT code, another code. The quickest 26 of 28 steps that were searched afresh in both codes had the same sort of outcome, though in one a search found only a part of the path. Their r²SCAN+rVV10 barriers and other energies differed by a mean 0.018 eV (under 2%), and by at most 0.05 eV but for two reaction energies (0.13 and 0.28 eV), whose searches probably found different products. The other 2 weren't compared. RPBE has no dispersion term, so can put a state that dispersion binds, as it does a large adsorbed molecule, far too high. The methods' agreement is therefore also counted without it."}], "members": [{"member": "0, (*C)₃SiH, bond to *C (a back bond)", "note": "Its own record lists a doubt.", "r²SCAN+rVV10": 0.42, "HSE06-D3(BJ)": 0.53, "rev-vdW-DF2": 0.35, "RPBE": 0.6, "ωB97M-V on a cluster": 0.58}, {"member": "1, (*C)₂SiH₂, bond to *C (a back bond)", "note": "Its own record lists a doubt. Earlier steps pressed their atoms into a tight place, and the value includes the relief of any strain there.", "r²SCAN+rVV10": -0.35, "HSE06-D3(BJ)": -0.16, "rev-vdW-DF2": -0.37, "RPBE": -0.2}, {"member": "2, (*C)SiH₃, bond to *C (a back bond)", "note": "Its own record lists a doubt. Earlier steps left its group in a pit, and the value includes the relief of any strain there.", "r²SCAN+rVV10": -2.11, "HSE06-D3(BJ)": -1.64, "rev-vdW-DF2": -2.1, "RPBE": -2.81, "ωB97M-V on a cluster": -1.7}], "agreement": {"margin": 0.03, "all methods but RPBE and ωB97M-V on a cluster": {"on_each_member's_sign": {"agree": 3, "disagree": 0}, "on_each_pair's_order": {"agree": 3, "disagree": 0}}, "all methods": {"on_each_member's_sign": {"agree": 3, "disagree": 0}, "on_each_pair's_order": {"agree": 3, "disagree": 0}}, "HSE06-D3(BJ) against r²SCAN+rVV10": {"on_each_member's_sign": {"agree": 3, "disagree": 0}, "on_each_pair's_order": {"agree": 3, "disagree": 0}, "mean_difference": 0.257, "mean_absolute_difference_as_percent_of_the_mean_size": 26.7, "mean_absolute_difference_in_changes_between_members_as_percent_of_their_mean_size": 14.2}, "rev-vdW-DF2 against r²SCAN+rVV10": {"on_each_member's_sign": {"agree": 3, "disagree": 0}, "on_each_pair's_order": {"agree": 3, "disagree": 0}, "mean_difference": -0.0267, "mean_absolute_difference_as_percent_of_the_mean_size": 3.5, "mean_absolute_difference_in_changes_between_members_as_percent_of_their_mean_size": 3.2}, "RPBE against r²SCAN+rVV10": {"on_each_member's_sign": {"agree": 3, "disagree": 0}, "on_each_pair's_order": {"agree": 3, "disagree": 0}, "mean_difference": -0.123, "mean_absolute_difference_as_percent_of_the_mean_size": 35.8, "mean_absolute_difference_in_changes_between_members_as_percent_of_their_mean_size": 34.8}, "ωB97M-V on a cluster against r²SCAN+rVV10": {"on_each_member's_sign": {"agree": 2, "disagree": 0}, "on_each_pair's_order": {"agree": 1, "disagree": 0}, "mean_difference": 0.285, "mean_absolute_difference_as_percent_of_the_mean_size": 22.5, "mean_absolute_difference_in_changes_between_members_as_percent_of_their_mean_size": 9.9}}}]}